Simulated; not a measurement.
{"formula": "CaV2O6", "space_group": "C2/m", "property": "electric field gradients and quadrupole couplings", "method": {"name": "r²SCAN", "program": "dft", "known_error": "In our tests on 74 crystals, 83 quadrupole couplings of various elements lay typically 10% from the measured ones, and within 25% four times in five, though small ones can be far off."}, "notes": ["The gradients are for atoms at rest. Vzz is the tensor's principal value of largest size. A coupling is the size of eQVzz/h, for the isotope's tabulated quadrupole moment Q (Stone, IAEA, INDC(NDS)-0833, 2021). A site's number counts its element's sites in the structure's order.", "The remaining notes are on the crystal's structure and ground state.", "A crystal with this formula and space group has been made, but this one began from another, predicted structure, and needn't have the same arrangement of atoms.", "In our tests on thirteen oxides of pentavalent V, the gap in r²SCAN was from 13% narrower than the measured one to 30% wider, and more often wider."], "caution": "Some of these results are doubtful; see the notes after them.", "structure": {"cell": {"a": 10.111, "b": 3.636, "c": 7.131, "beta": 103.51}, "sites": [["Ca", "2a", 0, 0, 0], ["V", "4i", 0.2362, 0, 0.6712], ["O", "4i", 0.0901, 0, 0.7282], ["O", "4i", 0.246, 0, 0.3964], ["O", "4i", 0.36, 0, 0.874]], "relaxed_in": "r²SCAN", "starting_structure": "a calculated one from the Alexandria database"}, "values": {"sites": {"Ca": {"Vzz_1e21_V_per_m2": 2.05, "asymmetry": 0.16, "isotope": "43Ca", "quadrupole_coupling_size_MHz": 2.02, "highest_NQR_line_MHz": 0.432}, "V": {"Vzz_1e21_V_per_m2": 2.76, "asymmetry": 0.28, "Vzz_axis": "along b", "isotope": "51V", "quadrupole_coupling_size_MHz": 3.47, "highest_NQR_line_MHz": 0.738}, "O1": {"Vzz_1e21_V_per_m2": -3.19, "asymmetry": 0.64, "isotope": "17O", "quadrupole_coupling_size_MHz": 1.97, "highest_NQR_line_MHz": 0.554}, "O2": {"Vzz_1e21_V_per_m2": -4.97, "asymmetry": 0.82, "isotope": "17O", "quadrupole_coupling_size_MHz": 3.08, "highest_NQR_line_MHz": 0.838}, "O3": {"Vzz_1e21_V_per_m2": -3.39, "asymmetry": 0.24, "isotope": "17O", "quadrupole_coupling_size_MHz": 2.1, "highest_NQR_line_MHz": 0.623}}}, "ground_state": {"method": "r²SCAN", "program": "dft", "energy_above_hull_meV_per_atom": 0, "magnetic_order": "none"}, "notes_on_the_results": {"notes": ["By Löwdin's projections, V's d orbitals hold 3.22 electrons, and dxy + dx²−y² − (dxz + dyz)/2 − dz² is +0.21, with z along the axis of Vzz. These counts move charge from anions to cations, so they compare only between sites with like neighbours, and to about 0.03 electron. A positive imbalance makes Vzz more positive, but uneven p orbitals, which aren't counted, often outweigh it.", "Where the asymmetry is near 1, Vzz's sign and axis say little.", "The remaining notes are on the crystal's structure and ground state.", "Only estimates put some other structures of this formula higher, so one may still be lower. They rest partly on stored DFT results in the DFT code's r²SCAN and the DFT code's r²SCAN+rVV10, shifted by a fit to the scale of the DFT code's r²SCAN, and partly on a structure that a learned potential relaxed, and DFT didn't."]}, "run_times": {"this_property": ["r²SCAN single point with electric field gradients (9 atoms, 300 k-points): 9 s on 4 vCPUs (AMD EPYC).", "r²SCAN single point (9 atoms, 300 k-points): 9 s on 4 vCPUs (AMD EPYC).", "Together these used 72 vCPU-seconds."]}}